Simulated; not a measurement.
{"formula": "Cs2NaBi", "space_group": "Cmcm", "property": "refractive index and optical absorption", "method": {"name": "r²SCAN+rVV10 by independent particles, moved to HSE06's gap, without excitons, local fields, phonons or spin–orbit coupling", "program": "dft", "known_error": "In our test on PbTe, whose gap spin–orbit coupling nearly closes, this method falsely made it a solar cell of 28% efficiency."}, "notes": ["The onsets share the error of HSE06's gap. In our tests on 56 compounds of Tl, Pb or Bi, HSE06 without spin–orbit coupling missed the measured gap by 0.5 eV on average, and was usually too wide.", "The remaining notes are on the crystal's structure and ground state.", "The ground state's two gaps alone don't show whether spin–orbit coupling has inverted the bands.", "Without spin–orbit coupling, the gap in r²SCAN+rVV10 of a compound of Pb, Bi or Po can be far wider than the real one, as it is in PbTe and Bi₂Te₃.", "With spin–orbit coupling a gap in r²SCAN+rVV10 is usually too narrow, unless the bands are inverted, so it needn't be nearer the real one than the gap without."], "caution": "Some of these results are doubtful; see the notes after them.", "structure": {"cell": {"a": 11.753, "b": 9.691, "c": 6.888}, "sites": [["Cs", "8g", 0.1682, 0.3694, 0.25], ["Na", "4a", 0, 0, 0], ["Bi", "4c", 0, 0.7377, 0.25]], "relaxed_in": "r²SCAN+rVV10", "starting_structure": "a calculated one from the Alexandria database"}, "values": {"refractive_index_at_long_wavelengths": 2.81, "electronic_permittivity": 7.88, "refractive_index_at_589_nm": 3.45, "refractive_index_at_589_nm_by_polarisation": {"along a": 2.7, "along b": 4.16, "along c": 3.34}, "birefringence_at_long_wavelengths": 0.221, "birefringence_at_589_nm": 1.452, "abbe_number": null, "onset_of_direct_absorption_at_1_per_μm_eV": 0.86, "onset_above_band_gap_eV": 0.19, "onset_of_direct_absorption_at_10_per_μm_eV": 1.71, "direct_absorption_at_589_nm_per_μm": 46, "efficiency_of_an_ideal_solar_cell_0.5_μm_thick_by_direct_absorption_percent": 18.7}, "ground_state": {"method": "r²SCAN+rVV10", "program": "dft", "energy_above_hull_meV_per_atom": 14, "magnetic_order": "none"}, "notes_on_the_results": {"notes": ["Spin–orbit coupling takes much of HSE06's gap, so this spectrum, which lacks it, may be far from the real one.", "Every transition is moved up by 0.10 eV, which makes the least direct gap 0.82 eV, as in HSE06. The band gap in HSE06 is 0.67 eV, and without phonons nothing is absorbed between the two.", "The transition across r²SCAN+rVV10's least direct gap, at Γ, is allowed: its Kane energy 2|p|²/m is 4.00 eV, as a mean over polarisations (4.2 along a, 3.6 along b and 4.1 along c). That is summed over the 4 transitions within about 0.03 eV of the lowest.", "The polarisations' onsets lie close together: their spread, from where one reaches 1 per μm to where all do, is 0.01 eV.", "Up to 8 eV, the mean ε₂, smoothed by 0.1 eV, has peaks of 14 at 2.2 eV and 7.2 at 3.1 eV.", "Light of 589 nm lies above the direct gap, so the index there is the real part of a complex one, which we haven't tested and which can change fast with the wavelength. The mean index doesn't rise from 656 nm to 486, where it is 3.87 and 1.74, so it has no Abbe number.", "Sunlight (AM1.5G) offers 61.1 mA/cm² above the band gap of 0.67 eV, of which a film 500 nm thick on a mirror, with no reflection at its front, absorbs 52.0 by direct transitions. With only the radiative loss of a perfect absorber with that gap, a film's efficiency would be 18.7%.", "Spin–orbit coupling, which is left out, narrows the least direct gap by 0.42 eV, and may move the onsets by as much. A solar cell's efficiency could be far from this one.", "Spin–orbit coupling may invert these bands, which would make this spectrum's edge false.", "The remaining notes are on the crystal's structure and ground state.", "The crystal lies 14 meV per atom above another structure of this formula, one from OQMD in space group P6_3/mmc."]}, "run_times": {"this_property": ["HSE06 single point with band energies (8 atoms, 36 k-points, bands at 5 k-points): 20 s on 16 vCPUs (Intel Xeon).", "r²SCAN+rVV10 single point with independent-particle optics (8 atoms, 105 k-points, 106 bands, k·p interpolation between the k-points): 79 s on 4 vCPUs (Intel Xeon).", "r²SCAN+rVV10 single point with independent-particle optics (8 atoms, 105 k-points, 1 k-point for the optics, 16 empty bands): 40 s on 4 vCPUs (Intel Xeon).", "Together these used 13 vCPU-minutes."]}}